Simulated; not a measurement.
{"formula": "TiCoIn", "space_group": "P-62m", "property": "orbital make-up of the electronic states", "method": {"name": "r²SCAN, with Löwdin's projections of the states", "program": "our DFT code", "known_error": "In our tests on 61 crystals, our DFT code and VASP agreed within 0.05 eV on a centre and 1 point on a share nine times in ten, but another choice of orbitals often changes a share by 10 to 60% of itself, and typically moves a centre by 0.1 eV, or by 0.3 for an early metal's d and 0.7 for a metal's p."}, "notes": ["Our DFT code projects the states on free atoms' orbitals, made orthogonal by Löwdin's method, and our own script averages over energy, so counts and shares are approximate.", "A shell's centre is the mean energy of the middle 80% of its filled states, over all its element's atoms, and its marks are the means around their 10% and 90% points. Its count includes its share of the bonds, so a formally empty shell has one too.", "Energies are from the Fermi level, and states are counted down to −12 eV, or −17 for Ti 3d, In 5s and In 5p. A shell may have gaps between its marks, so its centre is a mean and needn't be a level. Weight in a distant band can pull a mark far out, and the centre too.", "Densities of states are of both spins, and are converged to about 5%, except beside narrow peaks and in dips. Those at the Fermi level are averaged over about 0.1 eV, so beside a steep edge they take in its tail.", "The rest of the states lies in shells that aren't named, such as most elements' outer s, or in no orbital, as between the atoms. Most metals' empty p shells aren't projected on, so their neighbours' counts and shares take in part of that weight.", "These states are calculated without spin–orbit coupling, which would split In 5p.", "The remaining notes are on the crystal's structure and ground state.", "r²SCAN puts the magnetic metals Cr, Fe and Co too low in energy beside many of their compounds, so one that has been made can seem unstable, most of all where that element is among its competing phases.", "r²SCAN can give a metal moments that are too large, or that the real one lacks, and can choose the wrong order."], "caution": "The crystal's structure or ground state is in some doubt; see the notes after the results.", "values": {"filled_shells": {"Ti 3d": {"electrons_per_atom": 2.9, "centre_eV": -1.51, "lower_mark_eV": -4.0, "upper_mark_eV": -0.3}, "Co 3d": {"electrons_per_atom": 7.9, "centre_eV": -1.7, "lower_mark_eV": -3.0, "upper_mark_eV": -0.6}, "In 5s": {"electrons_per_atom": 1.2, "centre_eV": -6.24, "lower_mark_eV": -8.5, "upper_mark_eV": -2.6}, "In 5p": {"electrons_per_atom": 2.6, "centre_eV": -2.93, "lower_mark_eV": -6.4, "upper_mark_eV": -0.5}}, "states_at_the_fermi_level_per_eV_per_atom": 0.6, "mean_states_per_eV_per_atom_in_ranges_from_the_fermi_level": {"−1.5 to 0 eV": 1.34, "−0.3 to 0 eV": 0.89, "0 to 0.3 eV": 0.35, "0 to 1.5 eV": 0.76}, "shares_at_the_fermi_level_percent": {"Ti 3d": 43, "Co 3d": 31, "In 5p": 18, "In 5s": 1, "the rest": 7}, "states_at_the_fermi_level_per_eV_per_atom_of_its_element": {"Ti 3d": 0.77, "Co 3d": 0.56, "In 5s": 0.013, "In 5p": 0.32}}, "structure": {"cell": {"a": 7.261, "c": 3.106}, "sites": [["Ti", "3f", 0.3876, 0, 0], ["Co", "1a", 0, 0, 0], ["Co", "2d", "1/3", "2/3", 0.5], ["In", "3g", 0.7197, 0, 0.5]], "relaxed_in": "r²SCAN", "starting_structure": "a guess, made by putting other elements into a known structure and scaling its cell"}, "ground_state": {"method": "r²SCAN", "program": "our DFT code", "energy_above_hull_meV_per_atom": 161, "magnetic_order": "ferrimagnetic", "kind_of_order_is_decided_in_this_method": false}, "notes_on_the_results": {"notes": ["Within 1.5 eV of the Fermi level the density of states, per eV and atom and averaged over about 0.1 eV, is highest (1.97) at −0.95 eV. It stays above half of that from −2.68 to −0.38 eV, which reaches beyond those 1.5 eV. Within 1.5 eV of the Fermi level it is lowest (0.25) at +0.35 eV.", "The remaining notes are on the crystal's structure and ground state.", "The magnetic order is undecided, since most of the net moment is that of Co spins, alone or in chains or layers, on which the other spins' couplings largely cancel, and no order was obtained that differs only in that these alternate."]}, "run_times": {"this_property": ["Our DFT code, r²SCAN single point with density of states (9 atoms, 396 k-points, 2,541-point k-mesh for the density of states, spin-polarised): 44 s on 16 vCPUs (AMD EPYC)."]}}